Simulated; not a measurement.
{"formula": "YMnRuGe2", "space_group": "I-4m2", "property": "relaxed structure and formation energy", "method": {"name": "r²SCAN", "program": "dft", "known_error": "On magnetic metals in our tests, it missed measured formation enthalpies by 0.08 eV per atom and volumes by 2% on average. Its competing phases and elements may have used any of our builds. Put on one zero, their energies agreed within 0.13 meV per atom in nine of ten, but about one magnetic run in fifty ended in another state."}, "notes": ["A learned potential took the relaxation's first steps, and DFT finished it. No distortion of lower symmetry was looked for, except any that an order of spins or orbitals brings, so the crystal may be unstable against one.", "The hull is built from a list of measured and predicted phases of these elements, in the same method. Most of those were relaxed by a learned potential and then loosely by DFT, which in a few left the potential's cell as it was.", "In our tests the cohesive energies of 22 transition metals missed by 0.4 eV per atom on average, and a compound carries its elements' errors in proportion.", "The states at the Fermi level are averaged over about 0.1 eV.", "Our list of phases has no other structure of this formula, so none was compared.", "r²SCAN can give a metal moments that are too large, or that the real one lacks, and can choose the wrong order."], "structure": {"cell": {"a": 4.024, "c": 10.745}, "sites": [["Y", "2a", 0, 0, 0], ["Mn", "2c", 0, 0.5, 0.25], ["Ru", "2d", 0, 0.5, 0.75], ["Ge", "4e", 0, 0, 0.382]], "relaxed_in": "r²SCAN", "before_relaxation": {"source": "a calculated one from the Alexandria database", "space_group": "I-4m2", "cell": {"a": 4.046, "c": 10.705}, "sites": [["Y", "2a", 0, 0, 0], ["Mn", "2c", 0, 0.5, 0.25], ["Ru", "2d", 0, 0.5, 0.75], ["Ge", "4e", 0, 0, 0.3808]]}}, "values": {"formation_energy_eV_per_atom": -0.677, "energy_above_hull_meV_per_atom": 0, "cohesive_energy_eV_per_atom": 4.96, "band_gap_eV": 0.0, "states_at_fermi_level_per_eV_per_atom": 0.3, "unenhanced_sommerfeld_coefficient_mJ_per_K2_per_mol_of_atoms": 0.7, "density_g_per_cm3": 7.45, "volume_Å3_per_atom": 17.4, "magnetic_order": "ferromagnetic", "kind_of_order_is_decided_in_this_method": true, "net_moment_μB_per_formula_unit": 2.9, "dimensions_of_bonding": 3, "is_polar": false, "nearest_neighbours_Å": {"Mn–Ge": 2.46, "Ru–Ge": 2.46, "Y–Ge": 3.11}, "neighbours": {"Y": "8 Ge at 3.11 Å, 4 Mn at 3.36 Å and 4 Ru at 3.36 Å", "Mn": "4 Ge at 2.46 Å, 4 Ru at 2.85 Å and 4 Y at 3.36 Å", "Ru": "4 Ge at 2.46 Å, 4 Mn at 2.85 Å and 4 Y at 3.36 Å", "Ge": "2 Mn at 2.46 Å, 2 Ru at 2.46 Å, 1 Ge at 2.54 Å and 4 Y at 3.11 Å"}, "lowest_mixture_of_other_formulas": [{"formula": "YMn2Ge2", "space_group": "I4/mmm", "share_of_atoms": 0.5, "formation_energy_eV_per_atom": -0.588, "structure_is_from": "the Materials Project"}, {"formula": "YRu2Ge2", "space_group": "I4/mmm", "share_of_atoms": 0.5, "formation_energy_eV_per_atom": -0.705, "structure_is_from": "the Materials Project"}], "energy_above_that_mixture_meV_per_atom": -31}, "notes_on_the_results": {"notes": ["The formation energy is relative to hcp Y (ferromagnetic in r²SCAN, unlike the real metal; the moments lower that metal by about 40 meV per Y atom), antiferromagnetic δ-Mn (lower in r²SCAN than its usual form), hcp Ru and diamond Ge.", "The relaxed crystal is itself among the listed phases, one from Alexandria.", "Its electrons could fill whole bands, but these overlap the next by at least 1.80 eV."]}, "run_times": {"relaxation_and_ground_state": ["The learned potential PET-OMat, first guess at the structure, which DFT may not use (5 atoms): 9 s on 4 vCPUs (AMD EPYC).", "r²SCAN single point, 10 runs (spin-polarised): from 5 s (5 atoms, 128 k-points) to 47 s (20 atoms, 98 k-points, light settings) on 4 vCPUs (AMD EPYC), summing to 3.4 min.", "r²SCAN single point, 2 runs (288 k-points, spin-polarised): 17 s (10 atoms, light settings) and 42 s (20 atoms) on 16 vCPUs (AMD EPYC).", "r²SCAN relaxation, 5 runs (spin-polarised): from 12 s (5 atoms, 512 k-points, 5 steps) to 31 s (20 atoms, 128 k-points, 5 steps) on 16 vCPUs (AMD EPYC), summing to 87 s.", "r²SCAN single point with band energies (5 atoms, 1,152 k-points, bands at 210 k-points, spin-polarised): 15 s on 16 vCPUs (AMD EPYC).", "Together these used 57 vCPU-minutes."]}}